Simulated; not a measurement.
{"formula": "NaSb", "space_group": "P2_1/c", "property": "relaxed structure and ground state", "method": {"name": "PBEsol", "program": "dft", "in_general": "The crystal is relaxed with density functional theory in a plane-wave PAW code, using PBEsol, a GGA functional, with spin. DFT starts from a learned potential's guess (PET-MAD or PET-OMat) where that lies near the starting structure, and from the starting structure too where the guess goes far. A few collinear magnetic orders are tried wherever a moment survives, and the relaxation keeps the starting symmetry unless such an order lowers it. All this is at 0 K, for perfectly ordered crystals, without zero-point energy, spin–orbit coupling, a Hubbard U or long-range dispersion forces."}, "values": {"volume_Å3_per_atom": 29.12, "density_g_per_cm3": 4.13, "formation_energy_eV_per_atom": -0.317, "band_gap_eV": 0.38, "least_direct_gap_eV": 0.6, "magnetic_order": "none"}, "structure": {"cell": {"a": 6.715, "b": 6.328, "c": 12.362, "beta": 117.52}, "sites": [["Na", "4e", 0.2296, 0.0984, 0.3258], ["Na", "4e", 0.2326, 0.6623, 0.5403], ["Sb", "4e", 0.2872, 0.1599, 0.6027], ["Sb", "4e", 0.3079, 0.5969, 0.2977]], "relaxed_in": "PBEsol", "starting_structure": "a measured one from the Crystallography Open Database", "before_relaxation": {"space_group": "P2_1/c", "cell": {"a": 6.8, "b": 6.34, "c": 12.48, "beta": 117.6}, "sites": [["Na", "4e", 0.2108, 0.1108, 0.3251], ["Na", "4e", 0.2179, 0.6725, 0.5409], ["Sb", "4e", 0.2932, 0.1599, 0.6051], ["Sb", "4e", 0.3076, 0.6006, 0.2954]]}}, "measured": ["Measured at an unlisted temperature: a = 6.800 Å, b = 6.340 Å, c = 12.480 Å and β = 117.60° (Wyckoff, Crystal Structures, volume 1, 1963; COD 9008950). The relaxed volume is 2.3% smaller. In the measured cell, the relaxed fractional coordinates put every atom within 0.15 Å of its measured place."], "notes_on_the_results": {"notes": ["Relaxed NaSb: space group P2_1/c, 16 atoms in the primitive cell, 29.12 Å³ per atom, 4.13 g/cm³", "Neighbours: Na1 has 6 Sb at 3.20 to 3.37 Å and 3 Na (1 at 3.54, 1 at 3.82 and 1 at 3.90 Å). Na2 has 6 Sb at 3.22 to 3.35 Å and 4 Na at 3.48 to 3.90 Å. Sb1 has 2 Sb at 2.86 Å (106° apart) and 6 Na at 3.22 to 3.37 Å. Sb2 has 2 Sb at 2.86 Å (110° apart) and 6 Na at 3.20 to 3.35 Å.", "DFT ends in this structure both from the starting structure and from a learned potential's guess.", "Formation energy: −0.317 eV per atom, from bcc Na (space group Im-3m) and rhombohedral Sb (space group R-3m).", "Magnetism: no moments survive from a start with parallel spins.", "Band gap (PBEsol): 0.38 eV, indirect, from a point near k = (0.5, 0.4, 0) to a point near k = (0.3, 0.01, −0.04). The least direct gap is 0.60 eV, at a point near k = (0.5, 0.4, 0). Here k is in the reciprocal axes of the conventional cell."]}, "run_times": {"this_calculation": ["PBEsol single point, 3 runs (16 atoms): from 22 s (90 k-points) to 40 s (24 k-points, spin-polarised) on 4 vCPUs (AMD EPYC), summing to 97 s.", "PBEsol relaxation (16 atoms, 48 k-points, 7 steps): 13 s on 16 vCPUs (Intel Xeon).", "PBEsol relaxation (16 atoms, 18 k-points, 6 steps): 22 s on 4 vCPUs (AMD EPYC).", "PBEsol single point with band energies, 3 runs (16 atoms, 60 k-points): from 14 s (bands at 68 k-points) to 20 s (bands at 119 k-points) on 16 vCPUs (Intel Xeon), summing to 48 s.", "Together these used 24 vCPU-minutes."]}}